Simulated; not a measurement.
{"formula": "Rb2UI6", "space_group": "P2_1/c", "property": "magnetic ground state among collinear orders", "method": {"name": "r²SCAN+U (U = 1 eV on uranium)", "program": "dft", "known_error": "On oxides and halides of Ce and uranium we have tested it on only two measured magnets, which are too few to give its error."}, "notes": ["The moments are spins alone, and a site's is that within a sphere whose radius is about 0.4 of its atom's shortest bond.", "A label such as I1 counts that element's sites, in the structure's order.", "The values with spin–orbit coupling rest on a further run, with no atom moved and the spins started along c. All the others leave it out. A small change in an actinide's spin doesn't show that the coupling matters little.", "The moments on uranium are the spins alone, without the orbital moment, which opposes the spin and is usually as large or larger. The real moments on uranium, and their order, may be quite different, or they may vanish.", "In our tests on UO₂, CeO₂ and CeF₃, the gap in r²SCAN+U was about 1 to 3 eV too narrow (against the measured gaps in Chen and Kaltsoyannis, J. Phys. Chem. C 126, 11426, 2022; Lukens et al., Chemical Science, 2023; and Itoh et al., Journal of Luminescence, 2009).", "With spin–orbit coupling a gap in r²SCAN+U is usually too narrow, so it needn't be nearer the real one than the gap without."], "caution": "Some of these results are doubtful; see the notes after them.", "structure": {"cell": {"a": 8.202, "b": 9.035, "c": 14.119, "beta": 124.45}, "sites": [["Rb", "4e", 0.2775, 0.0859, 0.7474], ["U", "2a", 0, 0, 0], ["I", "4e", 0.1696, 0.0153, 0.2529], ["I", "4e", 0.2209, 0.7119, 0.0392], ["I", "4e", 0.348, 0.1821, 0.0437]], "relaxed_in": "r²SCAN+U (U = 1 eV on uranium)", "starting_structure": "a calculated one from the Alexandria database"}, "values": {"magnetic_order": "antiferromagnetic", "kind_of_order_is_decided_in_this_method": false, "net_moment_μB_per_formula_unit": 0.0, "site_moments_μB": {"U": [2.09, -2.09], "I1": [0.04, -0.04]}, "with_spin_orbit": {"sizes_of_spin_moments_μB": {"U": 1.97}}, "without_it_on_the_same_k_points": {"sizes_of_spin_moments_μB": {"U": 2.09}}, "list_of_orders": [{"order": "spins opposed in all of the U–U pairs at 8.20 Å and none at 8.38 Å", "energy_meV_per_magnetic_atom": -0.2}, {"order": "spins opposed in all of the U–U pairs at 8.20 Å and all at 8.38 Å", "energy_meV_per_magnetic_atom": -0.2}, {"order": "spins opposed in all of the U–U pairs at 8.20 Å and half at 8.38 Å", "energy_meV_per_magnetic_atom": -0.2}, {"order": "the ground state's order (spins opposed in none of the U–U pairs at 8.20 Å and all at 8.38 Å)", "energy_meV_per_magnetic_atom": -0.1}, {"order": "parallel spins", "energy_meV_per_magnetic_atom": 0}]}, "ground_state": {"method": "r²SCAN+U", "program": "dft", "energy_above_hull_meV_per_atom": 0}, "notes_on_the_results": {"notes": ["By their coarse meshes of k-points, the list's energies can be several meV off.", "The magnetic order is undecided, since the lowest states are too close to rank with confidence. One of them has a net moment of 2.0 μB per formula unit, and the values are for another. Spins are parallel out to 8.20 Å, and opposed in all of the U–U pairs at 8.38 Å and in all at 8.49 Å. The spins form alternating (001) layers, 5.8 Å apart. With its spins parallel, the net moment is 2.00 μB per formula unit, which counts the spin outside the spheres too. The spins lie 8.2 Å or more apart and hardly couple, so they would be paramagnetic at all but the lowest temperatures.", "This is the lowest state found from seven collinear starts. The list's distances and energies, per U, are from rougher runs with fewer k-points, on the structure relaxed from parallel spins. With the full k-points, and relaxed only where that promised a gain, this state lies 0.2 meV per U below parallel spins. Relaxing this order promised next to no gain, so its structure is the one to which the parallel start relaxed. The gap depends on the order: in r²SCAN+U and on the same k-points, another state, with a net moment of 2.0 μB per formula unit, has a gap that is 0.07 eV narrower. The list leaves out further states, from 0.0 up.", "The electrons with a U may settle in several states, and this is the lowest that a search found in this cell.", "The ground state's band edges weren't searched for again with spin–orbit coupling, so its gap with that may be too wide."]}}